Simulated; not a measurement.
{"formula": "Ti4In2CN", "space_group": "P-3m1", "property": "optical response and colour of a metal", "method": {"name": "r²SCAN", "program": "dft", "known_error": "In our tests on 21 metals, its reflectance near 633 nm missed the measured one by 4 percentage points in the median, but by 19 to 28 in copper, TiN and AuAl₂, and in an earlier test by 38 in VN."}, "notes": ["The spectrum is that of independent particles, without local fields or spin–orbit coupling. The free electrons' damping isn't calculated, but taken as 0.1 eV. The transitions between bands are smeared by 0.1 eV, and their lifetimes, which would smooth peaks and dips, are left out.", "A reflectance is a flat surface's at normal incidence, and the colour is that of its mirror reflection in daylight. They and ε are means over polarisations. The film is free-standing and has that mean ε, and the sunlight is AM1.5G. The sphere is far smaller than the wavelength, and a value for a range is a mean over photon energy.", "The lowest plasmon is taken as the first energy at which ε₁ rises through zero with an ε₂ under 2, or under 5 if that zero is sharp. The strongest peak of energy loss can lie far higher. Over 8 eV ε₁ often grazes zero, so the plasmon can be many eV wide, and another zero could have counted. Its energy hasn't been tested against measurement."], "structure": {"cell": {"a": 3.113, "c": 13.99}, "sites": [["Ti", "2d", "1/3", "2/3", 0.0797], ["Ti", "2d", "1/3", "2/3", 0.4228], ["In", "2d", "1/3", "2/3", 0.7479], ["C", "1a", 0, 0, 0], ["N", "1b", 0, 0, 0.5]], "relaxed_in": "r²SCAN", "starting_structure": "a calculated one, made by putting other elements into a structure from the Materials Project or the Crystallography Open Database and relaxing it with the learned potential PET-OMat"}, "values": {"unscreened_plasma_energy_of_free_electrons_eV": 3.09, "least_unscreened_plasma_energy_over_polarisations_eV": 2.18, "polarisation_of_plasmon_and_onset": "across c", "lowest_plasmon_eV": 14.33, "interband_onset_eV": null, "reflectance_percent": {"450 nm": 48, "550 nm": 53, "633 nm": 53, "650 nm": 54}, "permittivity_at_633_nm": {"ε1": 3.2, "ε2": 21}, "interband_ε2": {"0.5 eV": 32, "0.75 eV": 40, "1 eV": 31, "1.25 eV": 25, "1.5 eV": 24, "2 eV": 20, "3 eV": 13, "5 eV": 12}, "colour_CIELAB": {"L*": 77, "a*": -1, "b*": 4, "C*": 4}, "sunlight_absorbed_by_an_opaque_piece_percent": 47, "daylight_through_a_10_nm_film_percent": 23, "width_of_hyperbolic_range_eV": 0.0, "absorption_of_a_small_sphere_in_water_um2_per_um3": {"400 to 700 nm": 14, "700 to 1350 nm": 4.7}, "mean_interband_ε2_from_800_to_2500_nm": 31}, "ground_state": {"method": "r²SCAN", "program": "dft", "energy_above_hull_meV_per_atom": 0, "magnetic_order": "none"}, "notes_on_the_results": {"notes": ["The free electrons' plasma energy is 3.09 eV (3.5 across c and 2.2 along c). The plasmon is given for light polarised across c, where the crystal conducts best. That polarisation's ε₁ first rises through zero at 0.50 eV, but with an ε₂ of 42 that is too damped to count as a plasmon. The lowest zero that is sharp, or has little loss, is the plasmon at 14.33 eV.", "Up to 8 eV, the mean ε₂ of the transitions between bands has local peaks of 40 at 0.8 eV and 14 at 4.5 eV. For light polarised across c, the ε₂ of the transitions between bands is already over 1 at 0.3 eV, the lowest energy that is looked at, so no onset is given. A clear window, in which it stays under 1 just above the plasmon, is looked for only where the plasmon lies under 5 eV.", "At 633 nm, by axis, ε is −0.44 + 21i across c and 10 + 20i along c. Depending on the polarisation, it reflects 55% across c and 49% along c, a contrast of 6 points.", "The absorption of a small sphere of it in water has no strong, clear peak between 0.5 and 5 eV, but rises to 48 μm² per μm³ by 5 eV. The sphere's plasmon needs ε₁ near −3.5 and a small ε₂.", "From 4.26 eV to 4.78 eV, ε₁ is negative for one polarisation and positive for another, and that is the widest of several such stretches. But to count as hyperbolic it has to be larger in size than ε₂ in both, and no such range is 0.05 eV wide. Within that stretch it comes nearest at 4.61 eV, where ε is −3.5 + 13i across c and 4.7 + 16i along c."]}, "run_times": {"this_property": ["r²SCAN single point with independent-particle optics (8 atoms, 784 k-points, 57 empty bands): 54 min on 4 vCPUs (AMD EPYC)."]}}